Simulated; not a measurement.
{"formula": "LiSrHoSe3", "space_group": "C2/m", "property": "relaxed structure and formation energy", "method": {"name": "r²SCAN+rVV10", "program": "our DFT code"}, "notes": ["A learned potential took the relaxation's first steps, and DFT finished it. No distortion of lower symmetry was looked for, except any that an order of spins or orbitals brings, so the crystal may be unstable against one.", "The hull is built from a list of measured and predicted phases of these elements, in the same method. Most of those were relaxed by a learned potential and then loosely by DFT, which in a few left the potential's cell as it was.", "A label such as Se1 counts that element's sites, in the structure's order.", "Our list of phases has no other structure of this formula, so none was compared.", "Ho is calculated as trivalent, with its 4f electrons held in the core, so their moment and levels are left out. Its PAW file is pslibrary's, regenerated with an added f projector that was set by agreement with VASP.", "Holding 4f in the core leaves false steps in formation energy from one lanthanide to the next. The energy above the hull mostly cancels these steps. A frozen 4f shell overstates the lanthanides' contraction. In our r²SCAN tests against measured cells, insulators' volumes were typically 2% too large with Pr or Nd and 1 to 2% too small with Dy to Tm, against 0.5% too large with Y, La or Lu.", "The gap in r²SCAN+rVV10 is typically 20 to 30% too narrow, by our tests."], "structure": {"cell": {"a": 17.557, "b": 4.092, "c": 8.598, "beta": 104.15}, "sites": [["Li", "4i", 0.0047, 0, 0.7015], ["Sr", "4i", 0.3658, 0, 0.9342], ["Ho", "4i", 0.3342, 0, 0.4131], ["Se", "2a", 0, 0, 0], ["Se", "2d", 0, 0.5, 0.5], ["Se", "4i", 0.1677, 0, 0.3581], ["Se", "4i", 0.1756, 0, 0.8155]], "relaxed_in": "r²SCAN+rVV10", "before_relaxation": {"source": "a calculated one from the Open Quantum Materials Database", "space_group": "C2/m", "cell": {"a": 17.701, "b": 4.126, "c": 8.656, "beta": 104.19}, "sites": [["Li", "4i", 0.01, 0, 0.7028], ["Sr", "4i", 0.3666, 0, 0.9336], ["Ho", "4i", 0.3343, 0, 0.414], ["Se", "2a", 0, 0, 0], ["Se", "2d", 0, 0.5, 0.5], ["Se", "4i", 0.1677, 0, 0.3572], ["Se", "4i", 0.1751, 0, 0.8155]]}}, "values": {"formation_energy_eV_per_atom": -2.093, "energy_above_hull_meV_per_atom": 14, "band_gap_eV": 1.67, "gap_is_direct": false, "least_direct_gap_eV": 1.92, "density_g_per_cm3": 5.51, "volume_Å3_per_atom": 24.96, "magnetic_order_without_4f_moments": "none", "dimensions_of_bonding": 3, "is_polar": false, "nearest_neighbours_Å": {"Li–Se": 2.59, "Ho–Se": 2.81, "Sr–Se": 3.07}, "neighbours": {"Li": "5 Se at 2.59 to 2.94 Å [distorted LiSe₅ trigonal bipyramid]", "Sr": "7 Se (2 at 3.07, 4 at 3.18 and 1 at 3.24 Å)", "Ho": "6 Se at 2.81 to 2.85 Å [HoSe₆ octahedron, angles 86 to 94°]", "Se1": "2 Li at 2.59 Å (180° apart) and 4 Sr at 3.07 Å", "Se2": "4 Li at 2.67 Å and 2 Ho at 2.82 Å", "Se3": "3 Ho (2 at 2.84 and 1 at 2.85 Å), 1 Li at 2.94 Å and 2 Sr at 3.18 Å", "Se4": "2 Ho at 2.81 Å, 1 Li at 2.92 Å and 3 Sr (2 at 3.18 and 1 at 3.24 Å)"}, "shortest_distances_of_other_pairs_Å": {"Li–Li": 3.43, "Li–Ho": 3.81, "Li–Sr": 3.96}, "lowest_mixture_of_other_formulas": [{"formula": "LiHoSe2", "space_group": "R-3m", "share_of_atoms": 0.667, "formation_energy_eV_per_atom": -1.967, "structure_is_from": "the Materials Project"}, {"formula": "SrSe", "space_group": "Fm-3m", "share_of_atoms": 0.333, "formation_energy_eV_per_atom": -2.388, "structure_is_from": "the Materials Project"}], "energy_above_that_mixture_meV_per_atom": 14}, "notes_on_the_results": {"notes": ["Through its 5 Se, Li shares edges with 1 Li, 4 Sr and 4 Ho, and corners with 5 Li (Li–Se–Li 100 to 180°), 1 Sr and 1 Ho. Through its 7 Se, Sr shares faces with 2 Sr, edges with 4 Li, 3 Sr and 4 Ho, and corners with 1 Li, 2 Sr and 4 Ho. Through its 6 Se, Ho shares edges with 4 Li, 4 Sr and 4 Ho, and corners with 1 Li, 4 Sr and 1 Ho (Ho–Se–Ho 180°).", "The formation energy is relative to bcc Li, fcc Sr (ferromagnetic in r²SCAN+rVV10, unlike the real metal; the moments lower that metal by about 8 meV per Sr atom), hcp Ho (taken without spin, though weak 5d moments would lower that metal by about 20 meV per atom in r²SCAN with 4f frozen) and trigonal Se.", "No moments survive from a start with parallel spins.", "The band gap is indirect, from Γ to the zone-boundary point k = (1, 0, 0). The least direct gap lies at the zone-boundary point k = (1, 0, 0). Here k is in the reciprocal axes of the conventional cell."], "on_the_method": {"known_error": "On compounds with a large volume per atom in our tests, it missed measured formation enthalpies by 0.06 eV per atom and volumes by 1.7% on average. Its competing phases and elements may have used any of our builds. Put on one zero, their energies agreed within 0.13 meV per atom in nine of ten, but about one magnetic run in fifty ended in another state."}}, "run_times": {"relaxation_and_ground_state": ["The learned potential PET-OMat, first guess at the structure, which DFT may not use (12 atoms): 9 s on 4 vCPUs (AMD EPYC).", "Our DFT code, r²SCAN+rVV10 single point (12 atoms, 36 k-points, spin-polarised): 9 s on 4 vCPUs (AMD EPYC).", "Our DFT code, r²SCAN+rVV10 single point (12 atoms, 162 k-points): 9 s on 16 vCPUs (Intel Xeon).", "Our DFT code, r²SCAN+rVV10 relaxation (12 atoms, 36 k-points, 4 steps): 5 s on 16 vCPUs (Intel Xeon).", "Our DFT code, r²SCAN+rVV10 single point with band energies (12 atoms, 36 k-points, bands at 65 k-points): 6 s on 16 vCPUs (AMD EPYC).", "Our DFT code, r²SCAN+rVV10 single point with band energies (12 atoms, 36 k-points, bands at 10 k-points): 7 s on 4 vCPUs (AMD EPYC).", "Together these used 7.0 vCPU-minutes."]}}